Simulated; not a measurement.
{"formula": "Ca2ZnO3", "space_group": "Immm", "property": "dielectric response", "method": {"name": "r²SCAN perturbation theory, at 0 K", "program": "dft", "known_error": "In our tests against measurements, in r²SCAN, electronic permittivities of main-group and closed-shell compounds were typically 4% too high (65 crystals)."}, "notes": ["The indices and the reflectance, at normal incidence, hold well below the gap and above the vibrations, and the polarisability is by Clausius and Mossotti's relation. A single permittivity is a mean over directions, and the single index and the reflectance follow from the mean electronic permittivity. The principal indices are listed lowest first, and the birefringence is their spread.", "Tensors have x along a and y in the plane of a and b, and a Born tensor is that of the atom at its site's listed position, with a row for each direction of the field. An element's sites are numbered in the structure's order.", "The listed frequencies are harmonic, at Γ and transverse, with each degenerate set given once, and a negative one is imaginary. Stability away from Γ wasn't calculated.", "The remaining notes are on the crystal's structure and ground state.", "The gap in r²SCAN is typically 20 to 30% too narrow, by our tests."], "values": {"static_permittivity": null, "electronic_permittivity": 3.96, "ionic_permittivity": null, "refractive_index": 1.99, "principal_refractive_indices": [1.972, 1.994, 2.006], "birefringence": 0.034, "reflectance_below_the_gap": 0.11, "electronic_polarisability_Å3_per_formula_unit": 8.8, "static_permittivity_tensor": null, "electronic_permittivity_tensor": [[4.03, 0, 0], [0, 3.98, 0], [0, 0, 3.89]], "born_charges_e": [{"site": "Ca", "mean": 2.38, "tensor": [[2.34, 0, 0], [0, 2.33, 0], [0, 0, 2.48]]}, {"site": "Zn", "mean": 2.36, "tensor": [[2.54, 0, 0], [0, 2.43, 0], [0, 0, 2.11]]}, {"site": "O1", "mean": -2.41, "tensor": [[-2.37, 0, 0], [0, -2.51, 0], [0, 0, -2.35]]}, {"site": "O2", "mean": -2.36, "tensor": [[-2.42, 0, 0], [0, -2.29, 0], [0, 0, -2.36]]}], "infrared_active_frequencies_cm-1": [-126, 102, 209, 249, 256, 282, 408, 428, 475], "permittivity_that_each_adds": null, "other_optical_frequencies_cm-1": [187, 238, 269, 321, 398, 423], "highest_polar_longitudinal_frequency_cm-1": 593}, "structure": {"cell": {"a": 3.251, "b": 4.703, "c": 9.702}, "sites": [["Ca", "4i", 0, 0, 0.3353], ["Zn", "2a", 0, 0, 0], ["O", "2d", 0.5, 0, 0.5], ["O", "4j", 0.5, 0, 0.1529]], "relaxed_in": "r²SCAN", "starting_structure": "a calculated one from the Alexandria database"}, "ground_state": {"method": "r²SCAN", "program": "dft", "energy_above_hull_meV_per_atom": 90, "magnetic_order": "none"}, "notes_on_the_results": {"notes": ["The static permittivity is too unsure to count as a result. A vibration at Γ is imaginary, at 126i cm⁻¹, so in r²SCAN the crystal would distort, unless zero-point motion or heat holds it. The ions' response holds only at a minimum. Moving the atoms along the vibration at 126i cm⁻¹ would lower the space group to Imm2. From the electrons and the real vibrations alone, the static permittivity would be 24.6 along a, 10.3 along b and 16.6 along c, with a mean of 17.2. That leaves out a polar vibration that came out imaginary or at zero, so a real crystal's value may be far higher for a field along that vibration's dipole.", "The lowest optical vibration's kinetic energy is 52% O and 46% Zn, and the highest one's 96% O.", "By site, the lowest vibration's kinetic energy is 46% Zn and 46% O1.", "The structure's symmetry forbids piezoelectricity.", "The remaining notes are on the crystal's structure and ground state.", "The crystal's relaxation began in space group C2/m with 6 atoms in the primitive cell, and ended within 0.03 Å of the higher symmetry of space group Immm."]}, "run_times": {"this_property": ["r²SCAN DFPT Γ-point phonons, permittivity and Born charges with their ground state (6 atoms, 128 k-points, further k-points of its own for the field's response): 5 s on 16 vCPUs (AMD EPYC)."]}}